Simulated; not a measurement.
{"property": "adsorption energy beyond DFT", "adsorbate": "O", "adsorbate_name": "oxygen atom", "adsorbate_formula": "O", "surface": "bare W(110)", "series": ["Adsorption of single atoms on bare W(110), changing the element", "Adsorption of OHx on bare W(110), changing the number of H", "Adsorption of O on the close-packed faces of bare metals, changing the metal", "Adsorption of O on the metals, nitrides and oxides that meet in selective deposition, changing the surface"], "definition": "The energy of the slab with one adsorbate, less those of the relaxed clean slab and the free adsorbate, so that a negative one means binding. It has no zero-point, thermal or spin–orbit term.", "slab": "The slab was cut from the bulk crystal, with 4 atomic layers. The lowest 2 are held at the bulk's places. Its cell has 64 W, and one adsorbate on one side, which is 0.88 per nm².", "structures": "A value beyond DFT is from single points on r²SCAN+rVV10's lattice and structures, and not at its own minimum. The structure with the adsorbate is the lowest found in which it stays whole, from poses that learned potentials proposed. It is bonded to 3 W of the surface, in a hollow with no atom of the next layer beneath it.", "methods": {"RPA": "Exact exchange and the RPA's correlation on PBEsol's orbitals, with PAW, cutoffs of 570 eV for the orbitals and 200 eV for the response, and the DFT code's own corrections for that cutoff and for the mesh. It takes the whole slab, without spin, in a cell 20 Å high, with a shifted 2×2 mesh, and the free adsorbate in a box, spin-polarised, with 2 unpaired electrons. The slab has Fermi–Dirac smearing of 0.1 eV.", "the functionals": "Plane-wave PAW DFT, with a dipole correction and Gaussian smearing of 0.2 eV, extrapolated to none. r²SCAN+rVV10 relaxed the slabs at a cutoff of 570 eV with a Γ-centred 3×3 mesh. rev-vdW-DF2, vdW-DF2 and RPBE each relaxed the lowest structure and its references again, with no search of its own (so a looser form may be lower in it) and with the slab scaled to its own lattice, at 510 eV (570 for vdW-DF2). The free adsorbate is in a box, at Γ with 0.01 eV of smearing. The DFT code's cutoffs are the middle of a smooth edge, and its single points have its search for lower electronic states. The slab's runs have no spin, and that with the adsorbate was tested for a magnetic state."}, "known_errors": {"beyond DFT": "This sort of face and adsorbate is unchecked against measurements. Against 14 measured energies of H, O, I, CH₃, CO and NO on late transition metals, RPA erred by 0.12 eV (6%) on average, which met our marks; r²SCAN+rVV10 erred by 0.54 eV (27%) in the same cases. In tests of convergence alone, a finer mesh or a higher response cutoff moved the RPA by 0.01 eV (1%) on average.", "the functionals": "Against 21 measured energies of atoms, CH₃, CO and NO on late transition metals, most at a higher coverage than ours, r²SCAN+rVV10 failed our check. It missed them by 0.55 eV on average (23% of their mean), always binding too strongly, and changes between like cases by 0.14 eV (38%). The other methods' errors in the energies were 20% in rev-vdW-DF2, 8% in vdW-DF2 and 8% in RPBE. For CO and NO alone r²SCAN+rVV10's error was 51%, and it put CO on another site on 4 of 5 metals where it is measured on top. Against the RPA on its own structures, on Cu, Ru, Mo and TiN, r²SCAN+rVV10 bound molecules more strongly by 0.42 eV on average (44%, in 38 cases), and atoms and radicals by 0.45 eV (12%, in 17). rev-vdW-DF2 did so by 21% and 13%. In 70 random cases, two searches that were at least as thorough as this one differed by over 0.05 eV in five (by up to 1.2 eV, or about 50%), and in a sixth only one of them found a minimum with the molecule whole. So a lower structure is missed in a few per cent or more. In 25 cases, 1.3 to 2 times the area moved the energy by 0.02 eV on average (1%), and 0.19 at most. On ten metallic faces two more held layers moved CO's and O's energies by 0.06 eV on average (2%), and by 0.13 at most."}, "doubts": ["Some of these results are doubtful; see the notes after them."], "adsorption_energy_eV": {"RPA": -6.61, "r²SCAN+rVV10": -7.31, "rev-vdW-DF2": -7.38, "vdW-DF2": -6.87, "RPBE": -6.75}, "agreement": "All the methods agree on the sign.", "structure": {"about": "In Å, from the slab's nearest atom, with z along the outward normal.", "cell_ang": [[10.951, 0.0, 0.0], [-3.65, 10.325, 0.0], [0.0, 0.0, 24.0]], "adsorbate": ["O -1.36 0.96 1.19"], "nearest_atoms_of_the_slab": ["W 0.00 0.00 0.00", "W -0.98 2.62 0.04", "W -2.79 0.05 0.04", "W -3.78 2.68 -0.03", "W -1.88 1.33 -2.17", "W 1.78 2.62 -0.04", "W -1.88 -2.55 -0.04", "W 0.86 1.33 -2.18", "W -0.97 -1.25 -2.18", "W 2.68 0.04 -0.02"]}, "notes_on_the_results": {"doubts": ["The RPA's value includes a correction of +0.16 eV for its mesh, which may be too coarse."]}, "run_times": ["the RPA on PBEsol's orbitals, in the DFT code, 2 runs (64 to 65 atoms): 157 to 163 s each on one H200.", "the RPA on PBEsol's orbitals, in the DFT code (1 atoms): 11 s on one H100."]}